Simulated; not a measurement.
{"formula": "La2AtBr5", "space_group": "Pm", "property": "band gap", "method": {"name": "HSE06, without phonons or spin–orbit coupling, but for the values that name the coupling", "program": "dft", "known_error": "We have no test against measurement on compounds of At, and in our tests on ten ionic halides to which it gave 4 to 6 eV, HSE06 was 1.1 to 2.6 eV narrower than the measured band gap."}, "notes": ["The change that spin–orbit coupling makes to the gap is from HSE06 made self-consistent with it.", "The remaining notes are on the crystal's structure and ground state.", "Nearly all the compounds of At from which the hull is built are copies of like elements' compounds, so a missing competing phase is likelier than usual.", "Spin–orbit coupling, left out unless a result names it, is strong in At. In our r²SCAN tests it raised four astatides' formation energies by 0.2 eV per At atom, lowered KAtF₄'s by as much, and narrowed the astatides' gaps by up to 0.9 eV."], "values": {"band_gap_eV": 3.89, "gap_type": "direct", "valence_top_at": "Γ", "conduction_bottom_at": "Γ", "least_direct_gap_eV": 3.89, "band_gap_with_spin_orbit_eV": 3.31, "least_direct_gap_with_spin_orbit_eV": 3.31}, "structure": {"cell": {"a": 7.896, "b": 4.532, "c": 8.208, "beta": 117}, "sites": [["La", "1a", 0, 0, 0], ["La", "1b", 0.342, 0.5, 0.6676], ["At", "1a", 0.4178, 0, 0.4026], ["Br", "1a", 0.0633, 0, 0.6292], ["Br", "1a", 0.5783, 0, 0.9394], ["Br", "1b", 0.2718, 0.5, 0.0094], ["Br", "1b", 0.7733, 0.5, 0.7396], ["Br", "1b", 0.9733, 0.5, 0.2477]], "relaxed_in": "r²SCAN+rVV10", "starting_structure": "a guess, made by putting other elements into another crystal's structure, with its cell estimated from like compounds, by learned potentials and a fit to DFT's volumes"}, "ground_state": {"method": "r²SCAN+rVV10", "program": "dft", "energy_above_hull_meV_per_atom": 14, "band_gap_eV": 3.04, "band_gap_with_spin_orbit_eV": 2.52, "magnetic_order": "none"}, "run_times": {"this_property": ["HSE06 single point with band energies, 2 runs (8 atoms): 14 s (16 k-points, bands at 1 k-point) and 30 s (24 k-points, bands at 5 k-points) on 16 vCPUs.", "HSE06+SOC single point with band energies (8 atoms, 16 k-points, bands at 1 k-point): 3.2 min on 16 vCPUs (AMD EPYC).", "Together these used 63 vCPU-minutes."]}}